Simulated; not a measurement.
{"material": "Ti₂Pd on AlP(110)", "family": "metallic compounds on III–V and II–VI semiconductors", "design": {"semiconductor": "AlP", "face": "(110)", "contact": "Ti2Pd"}, "name": "Ti₂Pd on AlP(110)", "semiconductor": "AlP", "semiconductor_face": "(110)", "contact": "Ti2Pd", "contact_structure": "relaxed from COD 1522585", "contact_space_group": "I4/mmm", "spin": "none, so any magnetic order is left out", "terminating_element": null, "segregated_element": null, "method": "Periodic cells of alternating semiconductor and contact, each with two interfaces and its own orientation of the contact, which takes the strain. The learned potential PET-MAD chose each cell's endings and arrangement. Our DFT code then relaxed all but the semiconductor's middle in r²SCAN (PAW, 480 eV). A barrier joins r²SCAN's Fermi level to the bulk's HSE06 band edges through the electrostatic potential in that middle, with spin–orbit coupling in the valence edge. It and the interface energy are means of the cell's two interfaces. The interface energy is against the bulk semiconductor and the strained contact, whose strain energy is the learned potential's, at the chemical potentials given, which are in the middle of any range that is left free, and against the pure element for any added atoms. That with no reservoir has each cell at the potentials that favour it least, of those that the two crystals allow. A relaxation has settled once its forces are under 0.12 eV/Å and the next step promises under 0.03 eV, or once they are under 0.35 eV/Å and two steps have gained under 0.03 eV.", "check_against_measurements": {"summary": "This method failed its comparison with measurements on such contacts. Against 47 published barriers of cleanly laid contacts on III–V crystals, nearly all pure metals and two on an antimony-covered face, it was 0.30 eV off (root mean square), and 0.19 eV too low on average. The difference between two contacts on one crystal was 0.22 eV off, which is worse than the 0.17 eV of predicting none, though the difference between two semiconductors under one metal did beat that. These compounds, the ordered alloys and interface energies are unchecked. So these values are this method's, and aren't known to be a real contact's.", "properties": {}}, "notes": ["every interface is clean and at 0 K; the search lets the outer 3 to 4 Å of each crystal mix, which for a reactive metal can take up most or all of the contact, as that may be only 11 Å thick", "the search is short and can miss the lowest arrangement, and the barriers have no image lowering or band bending", "the k-mesh is shifted to leave out the zone's centre, so states at a band's very edge aren't sampled; a negative barrier means that the Fermi level lies in the band, and its size is rough", "VASP supplied the band edges' small steps from the k-mesh to the true extrema, and the spin–orbit shift"], "caution": "Some of these results are doubtful; see the notes after them.", "electron_barrier_eV": 0.45, "hole_barrier_eV": 1.81, "hse06_band_gap_eV": 2.26, "interface_energy_J_per_m2": 0.35, "interface_energy_with_no_reservoir_J_per_m2": 0.87, "values_are": "means over the cells", "cells_without_a_result": 0, "barrier_standard_error_eV": 0.1, "barrier_standard_error_is": "from the difference between a cell's two interfaces", "chemical_potentials_against_the_elements_eV": {"Al": -0.75, "P": -0.75, "Ti": -0.35, "Pd": -0.7}, "cells": [{"contact_face": "(001)", "contact_strains_percent": [1.9, -4.0], "area_angstrom2": 84.7, "formula": "Al46P52Pd27Ti60", "electron_barrier_eV": 0.43, "hole_barrier_eV": 1.83, "interface_energy_J_per_m2": 0.37, "rough_electron_barriers_at_the_semiconductors_upper_and_lower_faces_from_the_field_in_its_middle_eV": [0.64, 0.22], "k_mesh": [4, 4, 1], "largest_force_eV_per_angstrom": 0.07, "relaxation_settled": true, "thickest_mixed_layer_angstrom": 1.3, "contact_atoms": 87, "contact_atoms_over_3.6_angstrom_from_the_semiconductors": 51, "structure_from_the_learned_potential": {"lattice_angstrom": [[7.738, 5.472, 0.0], [-7.738, 5.472, 0.0], [1.444, -0.337, 39.624]], "species": ["Pd", "Pd", "Pd", "Pd", "Pd", "Pd", "Pd", "Pd", "Pd", "Al", "P", "Ti", "Ti", "Ti", "P", "Ti", "Ti", "Ti", "Ti", "Al", "P", "P", "P", "P", "P", "P", "P", "Al", "Al", "Al", "Al", "Al", "Al", "Al", "Al", "P", "P", "P", "P", "Al", "P", "Al", "P", "Al", "P", "Al", "P", "Al", "P", "Al", "P", "Al", "P", "Al", "P", "Al", "P", "Al", "P", "Al", "P", "Al", "P", "Al", "P", "Al", "P", "Al", "P", "Al", "P", "Al", "P", "Al", "P", "Al", "P", "Al", "P", "Al", "P", "Al", "P", "Al", "P", "Al", "P", "Al", "P", "Al", "P", "Al", "P", "Al", "P", "P", "P", "Al", "P", "P", "Al", "Al", "Al", "Al", "Al", "P", "Al", "P", "P", "Al", "P", "P", "Ti", "P", "Ti", "Ti", "Ti", "Ti", "Ti", "Ti", "Ti", "P", "Ti", "Ti", "Ti", "Ti", "Ti", "Ti", "Ti", "Ti", "Ti", "Pd", "Pd", "Pd", "Pd", "Pd", "Pd", "Pd", "Pd", "Pd", "Ti", "Ti", "Ti", "Ti", "Ti", "Ti", "Ti", "Ti", "Ti", "Ti", "Ti", "Ti", "Ti", "Ti", "Ti", "Ti", "Ti", "Ti", "Pd", "Pd", "Pd", "Pd", "Pd", "Pd", "Pd", "Pd", "Pd", "Ti", "Ti", "Ti", "Ti", "Ti", "Ti", "Ti", "Ti", "Ti", "Ti", "Ti", "Ti", "Ti", "Ti", "Ti", "Ti", "Ti", "Ti"], "cartesian_positions_angstrom": [[5.44, 6.046, -14.366], [-1.786, 7.427, -14.298], [-0.759, 3.231, -14.334], [-5.788, 6.87, -14.282], [0.701, 5.686, -14.247], [2.272, 8.118, -14.1], [-3.532, 5.092, -14.07], [3.628, 3.71, -14.007], [-0.079, 9.7, -13.834], [-0.19, 1.107, -13.06], [4.013, 7.101, -12.815], [-3.313, 7.099, -12.054], [-0.561, 7.238, -12.037], [1.58, 2.825, -11.965], [-0.069, 4.696, -12.014], [2.208, 5.73, -11.952], [-5.751, 5.566, -11.881], [-1.817, 2.852, -11.879], [5.516, 5.315, -11.81], [2.103, 8.381, -11.595], [-3.658, 4.458, -11.662], [0.004, 9.583, -11.419], [3.668, 3.884, -11.45], [-1.885, 6.967, -9.814], [-5.821, 6.943, -9.772], [5.808, 6.914, -9.765], [1.983, 6.871, -9.643], [-0.004, 5.47, -9.718], [-3.806, 5.577, -9.564], [-0.006, 11.035, -9.525], [3.904, 5.474, -9.514], [-1.905, 8.212, -7.786], [-1.945, 2.727, -7.759], [1.926, 2.728, -7.749], [1.944, 8.248, -7.703], [-0.004, 4.094, -7.785], [-3.858, 4.123, -7.72], [0.009, 9.583, -7.694], [3.875, 4.056, -7.678], [-3.856, 5.488, -5.774], [1.936, 6.831, -5.82], [0.001, 0.009, -5.767], [-1.922, 6.846, -5.84], [-0.005, 5.461, -5.81], [-1.935, 1.373, -5.825], [3.873, 5.471, -5.775], [1.935, 1.368, -5.82], [-1.935, 8.208, -3.869], [-3.869, 4.104, -3.869], [1.935, 2.736, -3.869], [0.0, 9.576, -3.869], [1.935, 8.208, -3.869], [0.0, 4.104, -3.869], [-1.935, 2.736, -3.869], [3.869, 4.104, -3.869], [-7.738, 5.472, -1.935], [-1.935, 6.84, -1.935], [3.869, 5.472, -1.935], [1.935, 1.368, -1.935], [-3.869, 5.472, -1.935], [1.935, 6.84, -1.935], [0.0, 5.472, -1.935], [-1.935, 1.368, -1.935], [1.935, 2.736, 0.0], [0.0, 9.576, 0.0], [-1.935, 2.736, 0.0], [3.869, 4.104, 0.0], [-1.935, 8.208, 0.0], [-3.869, 4.104, 0.0], [1.935, 8.208, 0.0], [0.0, 4.104, 0.0], [3.869, 5.472, 1.935], [1.935, 1.368, 1.935], [0.0, 5.472, 1.935], [-1.935, 1.368, 1.935], [-7.738, 5.472, 1.935], [-1.935, 6.84, 1.935], [-3.869, 5.472, 1.935], [1.935, 6.84, 1.935], [-1.935, 2.736, 3.869], [3.869, 4.104, 3.869], [1.935, 8.208, 3.869], [0.0, 4.104, 3.869], [1.935, 2.736, 3.869], [0.0, 9.576, 3.869], [-1.935, 8.208, 3.869], [-3.869, 4.104, 3.869], [0.005, 5.503, 5.793], [-1.909, 1.351, 5.794], [-3.902, 5.52, 5.733], [1.951, 6.826, 5.811], [3.891, 5.452, 5.818], [-5.834, 6.868, 5.823], [-0.002, -0.04, 5.808], [-1.956, 6.843, 5.855], [-3.892, 4.037, 7.556], [-0.1, 9.457, 7.721], [-1.851, 2.854, 7.601], [0.06, 4.232, 7.789], [3.911, 4.146, 7.816], [1.953, 2.776, 7.768], [1.897, 8.146, 7.768], [-2.022, 8.062, 7.91], [-0.114, 11.02, 9.467], [-3.947, 5.149, 9.563], [-5.849, 6.697, 9.585], [4.055, 5.536, 9.766], [-1.73, 1.883, 9.715], [1.832, 6.99, 9.887], [0.059, 5.155, 10.041], [-2.131, 6.815, 10.146], [2.783, 3.501, 11.069], [0.555, 2.643, 11.424], [-0.12, 9.848, 11.53], [2.234, 8.992, 11.524], [-2.229, 4.155, 11.602], [-4.43, 6.582, 11.716], [5.926, 6.19, 11.786], [-0.141, 7.256, 11.788], [-2.692, 8.977, 11.851], [2.521, 5.698, 11.974], [4.071, 7.686, 12.587], [-6.772, 6.034, 13.344], [0.065, 4.931, 13.36], [2.624, 3.154, 13.512], [-2.332, 6.706, 13.574], [-4.083, 4.415, 13.707], [-1.449, 2.537, 13.737], [-0.675, 9.201, 13.765], [1.854, 7.527, 13.815], [4.502, 5.598, 13.967], [-0.314, 7.016, 15.337], [1.449, 9.611, 15.439], [-4.67, 6.55, 15.088], [2.17, 5.261, 15.222], [4.011, 7.83, 15.512], [-1.935, 4.666, 15.428], [-2.848, 8.793, 15.264], [6.786, 5.839, 15.412], [0.648, 2.794, 15.348], [-0.702, 9.185, 17.026], [-6.631, 6.203, 17.058], [2.768, 3.106, 16.962], [1.856, 7.41, 17.01], [-4.148, 4.467, 17.052], [-2.466, 6.788, 17.026], [4.467, 5.537, 16.958], [-1.505, 2.521, 16.981], [0.191, 4.951, 16.988], [-0.247, 7.093, 18.79], [1.46, 9.528, 18.808], [-4.57, 6.502, 18.897], [2.33, 5.255, 18.722], [4.056, 7.697, 18.682], [-1.942, 4.664, 18.749], [-2.872, 8.915, 18.773], [6.61, 5.88, 18.715], [0.613, 2.853, 18.756], [0.213, 4.938, 20.454], [2.018, 7.319, 20.424], [-4.01, 4.262, 20.406], [2.683, 3.213, 20.486], [4.462, 5.607, 20.348], [-1.554, 2.519, 20.343], [-2.374, 6.769, 20.452], [-0.778, 9.312, 20.438], [-6.821, 6.272, 20.464], [-0.239, 7.092, 21.992], [1.498, 9.527, 21.903], [-4.527, 6.498, 22.039], [2.366, 5.284, 22.172], [4.098, 7.649, 22.188], [-1.983, 4.574, 22.115], [-2.864, 9.005, 22.08], [6.545, 5.949, 22.173], [0.548, 2.86, 22.163], [0.081, 5.016, 23.819], [1.818, 7.467, 23.792], [-4.207, 4.361, 23.866], [2.839, 3.151, 23.888], [4.461, 5.576, 24.092], [-1.595, 2.538, 24.084], [-2.379, 6.812, 23.748], [-0.609, 9.182, 23.73], [-6.604, 6.135, 23.726]]}, "structure_relaxed_in_r2scan": {"lattice_angstrom": [[7.738, 5.472, 0.0], [-7.738, 5.472, 0.0], [1.435, -0.347, 39.626]], "species": ["Pd", "Pd", "Pd", "Pd", "Pd", "Pd", "Pd", "Pd", "Pd", "Al", "P", "Ti", "Ti", "Ti", "P", "Ti", "Ti", "Ti", "Ti", "Al", "P", "P", "P", "P", "P", "P", "P", "Al", "Al", "Al", "Al", "Al", "Al", "Al", "Al", "P", "P", "P", "P", "Al", "P", "Al", "P", "Al", "P", "Al", "P", "Al", "P", "Al", "P", "Al", "P", "Al", "P", "Al", "P", "Al", "P", "Al", "P", "Al", "P", "Al", "P", "Al", "P", "Al", "P", "Al", "P", "Al", "P", "Al", "P", "Al", "P", "Al", "P", "Al", "P", "Al", "P", "Al", "P", "Al", "P", "Al", "P", "Al", "P", "Al", "P", "Al", "P", "P", "P", "Al", "P", "P", "Al", "Al", "Al", "Al", "Al", "P", "Al", "P", "P", "Al", "P", "P", "Ti", "P", "Ti", "Ti", "Ti", "Ti", "Ti", "Ti", "Ti", "P", "Ti", "Ti", "Ti", "Ti", "Ti", "Ti", "Ti", "Ti", "Ti", "Pd", "Pd", "Pd", "Pd", "Pd", "Pd", "Pd", "Pd", "Pd", "Ti", "Ti", "Ti", "Ti", "Ti", "Ti", "Ti", "Ti", "Ti", "Ti", "Ti", "Ti", "Ti", "Ti", "Ti", "Ti", "Ti", "Ti", "Pd", "Pd", "Pd", "Pd", "Pd", "Pd", "Pd", "Pd", "Pd", "Ti", "Ti", "Ti", "Ti", "Ti", "Ti", "Ti", "Ti", "Ti", "Ti", "Ti", "Ti", "Ti", "Ti", "Ti", "Ti", "Ti", "Ti"], "cartesian_positions_angstrom": [[5.424, 6.021, -14.347], [-1.749, 7.4, -14.282], [-0.82, 3.299, -14.312], [-5.783, 6.84, -14.282], [0.718, 5.668, -14.214], [2.306, 8.162, -14.135], [-3.482, 5.077, -14.07], [3.636, 3.683, -14.026], [-0.07, 9.728, -13.837], [-0.213, 1.184, -13.104], [4.036, 7.139, -12.78], [-3.356, 7.042, -12.005], [-0.562, 7.142, -11.995], [1.601, 2.803, -11.93], [-0.003, 4.666, -11.973], [2.279, 5.724, -11.969], [-5.87, 5.548, -11.881], [-1.843, 2.916, -11.87], [5.54, 5.352, -11.804], [2.061, 8.36, -11.62], [-3.718, 4.463, -11.672], [-0.057, 9.491, -11.417], [3.704, 3.848, -11.528], [-1.914, 6.906, -9.796], [-5.81, 6.941, -9.78], [5.811, 6.952, -9.77], [1.951, 6.88, -9.644], [0.003, 5.44, -9.698], [-3.839, 5.524, -9.559], [-0.018, 11.03, -9.573], [3.876, 5.512, -9.562], [-1.913, 8.216, -7.81], [-1.944, 2.723, -7.758], [1.925, 2.727, -7.768], [1.934, 8.245, -7.72], [-0.004, 4.092, -7.768], [-3.863, 4.109, -7.704], [0.002, 9.595, -7.712], [3.87, 4.076, -7.723], [-3.86, 5.493, -5.782], [1.931, 6.839, -5.814], [0.001, 0.01, -5.783], [-1.926, 6.859, -5.841], [-0.006, 5.469, -5.814], [-1.939, 1.37, -5.814], [3.866, 5.468, -5.8], [1.934, 1.377, -5.818], [-1.935, 8.208, -3.869], [-3.869, 4.104, -3.869], [1.935, 2.736, -3.869], [0.0, 9.576, -3.869], [1.935, 8.208, -3.869], [0.0, 4.104, -3.869], [-1.935, 2.736, -3.869], [3.869, 4.104, -3.869], [-7.738, 5.472, -1.935], [-1.935, 6.84, -1.935], [3.869, 5.472, -1.935], [1.935, 1.368, -1.935], [-3.869, 5.472, -1.935], [1.935, 6.84, -1.935], [0.0, 5.472, -1.935], [-1.935, 1.368, -1.935], [1.935, 2.736, 0.0], [0.0, 9.576, 0.0], [-1.935, 2.736, 0.0], [3.869, 4.104, 0.0], [-1.935, 8.208, 0.0], [-3.869, 4.104, 0.0], [1.935, 8.208, 0.0], [0.0, 4.104, 0.0], [3.869, 5.472, 1.935], [1.935, 1.368, 1.935], [0.0, 5.472, 1.935], [-1.935, 1.368, 1.935], [-7.738, 5.472, 1.935], [-1.935, 6.84, 1.935], [-3.869, 5.472, 1.935], [1.935, 6.84, 1.935], [-1.935, 2.736, 3.869], [3.869, 4.104, 3.869], [1.935, 8.208, 3.869], [0.0, 4.104, 3.869], [1.935, 2.736, 3.869], [0.0, 9.576, 3.869], [-1.935, 8.208, 3.869], [-3.869, 4.104, 3.869], [0.008, 5.51, 5.798], [-1.908, 1.354, 5.794], [-3.897, 5.523, 5.742], [1.947, 6.843, 5.811], [3.885, 5.464, 5.826], [-5.83, 6.874, 5.825], [0.002, -0.037, 5.821], [-1.952, 6.85, 5.843], [-3.887, 4.02, 7.536], [-0.092, 9.49, 7.742], [-1.842, 2.84, 7.626], [0.06, 4.23, 7.776], [3.913, 4.151, 7.806], [1.957, 2.79, 7.782], [1.89, 8.154, 7.795], [-2.004, 8.082, 7.906], [-0.129, 11.041, 9.516], [-3.939, 5.17, 9.515], [-5.847, 6.698, 9.565], [4.074, 5.484, 9.792], [-1.71, 1.973, 9.775], [1.874, 6.982, 9.877], [0.03, 5.229, 9.987], [-2.079, 6.825, 10.072], [2.804, 3.479, 11.096], [0.548, 2.706, 11.414], [-0.084, 9.85, 11.545], [2.231, 8.955, 11.56], [-2.299, 4.09, 11.593], [-4.4, 6.531, 11.709], [5.906, 6.164, 11.797], [-0.15, 7.252, 11.829], [-2.647, 8.94, 11.832], [2.5, 5.683, 11.987], [4.055, 7.667, 12.605], [-6.76, 6.047, 13.352], [0.066, 4.906, 13.398], [2.64, 3.149, 13.547], [-2.353, 6.695, 13.597], [-4.076, 4.404, 13.7], [-1.45, 2.528, 13.716], [-0.7, 9.215, 13.758], [1.857, 7.491, 13.851], [4.49, 5.593, 13.991], [-0.294, 7.029, 15.315], [1.441, 9.597, 15.443], [-4.682, 6.532, 15.086], [2.18, 5.201, 15.252], [4.036, 7.815, 15.506], [-1.906, 4.674, 15.455], [-2.863, 8.792, 15.264], [6.787, 5.84, 15.392], [0.637, 2.779, 15.37], [-0.701, 9.202, 17.026], [-6.656, 6.191, 17.062], [2.764, 3.109, 16.987], [1.871, 7.403, 17.012], [-4.134, 4.439, 17.038], [-2.434, 6.787, 17.029], [4.481, 5.54, 16.983], [-1.513, 2.516, 17.009], [0.188, 4.952, 17.009], [-0.251, 7.089, 18.783], [1.462, 9.52, 18.79], [-4.559, 6.498, 18.86], [2.333, 5.253, 18.736], [4.052, 7.7, 18.71], [-1.955, 4.669, 18.772], [-2.853, 8.909, 18.773], [6.622, 5.873, 18.752], [0.622, 2.844, 18.775], [0.212, 4.933, 20.46], [1.983, 7.328, 20.416], [-4.061, 4.292, 20.4], [2.723, 3.19, 20.477], [4.468, 5.596, 20.346], [-1.549, 2.508, 20.373], [-2.397, 6.797, 20.444], [-0.745, 9.27, 20.426], [-6.782, 6.239, 20.474], [-0.24, 7.086, 21.998], [1.495, 9.518, 21.953], [-4.522, 6.504, 22.068], [2.373, 5.278, 22.167], [4.072, 7.662, 22.184], [-2.0, 4.602, 22.092], [-2.851, 8.986, 22.115], [6.564, 5.906, 22.168], [0.573, 2.856, 22.148], [0.092, 5.009, 23.796], [1.828, 7.438, 23.816], [-4.186, 4.365, 23.859], [2.811, 3.138, 23.904], [4.466, 5.577, 24.08], [-1.597, 2.539, 24.026], [-2.363, 6.791, 23.775], [-0.616, 9.172, 23.76], [-6.623, 6.148, 23.741]]}}, {"contact_face": "(110)", "contact_strains_percent": [0.8, -3.6], "area_angstrom2": 63.5, "formula": "Al38P44Pd17Ti36", "electron_barrier_eV": 0.44, "hole_barrier_eV": 1.81, "interface_energy_J_per_m2": 0.33, "rough_electron_barriers_at_the_semiconductors_upper_and_lower_faces_from_the_field_in_its_middle_eV": [0.56, 0.33], "k_mesh": [6, 2, 1], "largest_force_eV_per_angstrom": 0.063, "relaxation_settled": true, "thickest_mixed_layer_angstrom": 2.3, "contact_atoms": 53, "contact_atoms_over_3.6_angstrom_from_the_semiconductors": 25, "structure_from_the_learned_potential": {"lattice_angstrom": [[0.0, 5.472, 0.0], [-11.608, 0.0, 0.0], [-2.515, 2.412, 39.231]], "species": ["Ti", "Ti", "Ti", "Ti", "Ti", "Ti", "Pd", "Pd", "Pd", "P", "Pd", "Pd", "Ti", "Ti", "Ti", "Ti", "Ti", "Ti", "P", "P", "P", "P", "P", "P", "Al", "Al", "Al", "Al", "Al", "Al", "P", "P", "P", "Al", "P", "Al", "P", "Al", "P", "Al", "P", "Al", "P", "Al", "P", "Al", "P", "Al", "P", "Al", "P", "Al", "P", "Al", "P", "Al", "P", "Al", "P", "Al", "P", "Al", "P", "Al", "P", "Al", "P", "Al", "P", "Al", "P", "Al", "P", "Al", "P", "P", "P", "P", "Al", "Al", "Al", "Al", "Al", "P", "Al", "P", "P", "P", "P", "Al", "Al", "Al", "P", "Al", "Al", "P", "P", "P", "Ti", "Ti", "Ti", "Ti", "Pd", "Ti", "Pd", "Pd", "Ti", "P", "Pd", "Pd", "Ti", "Ti", "Ti", "Ti", "Pd", "Ti", "Ti", "Ti", "Ti", "Ti", "Ti", "Ti", "Ti", "Pd", "Pd", "Pd", "Ti", "Ti", "Ti", "Ti", "Ti", "Ti", "Pd", "Pd", "Pd"], "cartesian_positions_angstrom": [[-4.725, 2.534, -15.008], [-11.316, 4.084, -14.248], [-7.359, 2.098, -15.014], [-3.78, 5.351, -14.954], [-8.696, 4.515, -14.57], [-1.334, 0.965, -14.751], [-9.909, 1.496, -14.673], [-6.197, 4.918, -14.821], [-2.169, 3.469, -14.4], [-3.596, 1.453, -13.136], [-7.671, 0.998, -12.914], [-0.107, 1.672, -12.738], [-9.859, 5.486, -11.972], [-9.439, 2.813, -12.15], [-5.664, 2.883, -12.216], [-5.441, 5.658, -12.009], [-2.072, 5.408, -11.921], [-2.152, 2.684, -11.687], [-7.625, 4.322, -11.719], [-0.045, 3.947, -11.541], [-3.922, 4.087, -11.067], [-5.812, 1.563, -9.856], [-9.664, 1.458, -9.857], [-1.914, 1.349, -9.634], [-7.701, 5.591, -9.668], [-11.577, 5.482, -9.611], [-3.927, 5.665, -9.352], [-9.652, 2.713, -7.81], [-5.819, 2.761, -7.781], [-1.923, 2.761, -7.713], [-7.741, 4.126, -7.802], [-11.573, 4.084, -7.727], [-3.884, 4.095, -7.626], [0.021, -0.0, -5.791], [-1.92, 1.365, -5.807], [-7.741, -0.019, -5.812], [-9.657, 1.374, -5.846], [-3.878, 0.031, -5.741], [-5.822, 1.376, -5.845], [-9.673, 2.736, -3.869], [0.0, 4.104, -3.869], [-5.804, 2.736, -3.869], [-7.738, 4.104, -3.869], [-1.935, 2.736, -3.869], [-3.869, 4.104, -3.869], [-7.738, 0.0, -1.935], [-9.673, 1.368, -1.935], [-3.869, 0.0, -1.935], [-5.804, 1.368, -1.935], [0.0, 0.0, -1.935], [-1.935, 1.368, -1.935], [-5.804, 2.736, 0.0], [-7.738, 4.104, 0.0], [-1.935, 2.736, 0.0], [-3.869, 4.104, 0.0], [-9.673, 2.736, 0.0], [-11.608, 4.104, 0.0], [-3.869, 0.0, 1.935], [-5.804, 1.368, 1.935], [0.0, 0.0, 1.935], [-1.935, 1.368, 1.935], [-7.738, 0.0, 1.935], [-9.673, 1.368, 1.935], [-1.935, 2.736, 3.869], [-3.869, 4.104, 3.869], [-9.673, 2.736, 3.869], [-11.608, 4.104, 3.869], [-5.804, 2.736, 3.869], [-7.738, 4.104, 3.869], [0.004, 0.0, 5.797], [-1.933, 1.361, 5.806], [-7.746, -0.009, 5.813], [-9.672, 1.368, 5.818], [-3.876, 0.002, 5.786], [-5.814, 1.36, 5.801], [-3.885, 4.08, 7.703], [-11.598, 4.098, 7.737], [-7.753, 4.105, 7.776], [-1.93, 2.744, 7.719], [-5.834, 2.723, 7.725], [-9.669, 2.722, 7.758], [-3.879, 5.5, 9.572], [-11.598, 5.463, 9.658], [-1.93, 1.345, 9.645], [-7.767, 5.417, 9.755], [-5.839, 1.347, 9.663], [-9.673, 1.363, 9.724], [-3.851, 4.128, 11.474], [-0.02, 4.044, 11.578], [-1.962, 2.713, 11.548], [-5.815, 2.806, 11.516], [-9.676, 2.652, 11.714], [-7.763, 4.116, 11.791], [-3.746, 5.431, 13.412], [-0.433, 5.132, 13.614], [-9.813, 1.088, 13.611], [-5.46, 1.699, 13.57], [-1.9, 1.639, 13.692], [-7.515, 0.252, 13.748], [-3.545, 3.038, 15.413], [-9.779, 4.518, 15.454], [-6.376, 2.88, 15.492], [-5.113, 5.614, 15.465], [-11.476, 1.503, 15.541], [-8.847, 1.956, 15.64], [-0.832, 3.924, 15.744], [-2.473, 0.458, 15.797], [-7.449, 5.071, 16.08], [-6.739, 1.294, 17.64], [-10.639, 2.888, 17.693], [-4.206, 1.713, 17.797], [-5.423, 4.202, 17.703], [-1.616, 2.268, 17.858], [-0.309, 5.311, 17.863], [-2.848, 4.646, 18.008], [-9.345, 0.5, 17.796], [-8.129, 3.515, 17.808], [-10.05, 4.415, 20.019], [-2.287, 0.76, 20.17], [-6.102, 2.62, 19.932], [-11.282, 1.45, 20.059], [-3.514, 3.225, 20.165], [-7.402, 5.044, 19.934], [-0.986, 3.831, 20.176], [-4.841, 5.639, 19.958], [-8.696, 1.982, 19.926], [-0.344, 5.421, 22.368], [-4.228, 1.586, 22.364], [-8.108, 3.468, 22.133], [-1.662, 2.374, 22.464], [-5.448, 4.103, 22.205], [-9.316, 0.556, 22.163], [-2.843, 4.844, 22.593], [-6.766, 1.076, 21.964], [-10.74, 2.919, 22.311]]}, "structure_relaxed_in_r2scan": {"lattice_angstrom": [[0.0, 5.472, 0.0], [-11.608, 0.0, 0.0], [-2.34, 2.183, 39.342]], "species": ["Ti", "Ti", "Ti", "Ti", "Ti", "Ti", "Pd", "Pd", "Pd", "P", "Pd", "Pd", "Ti", "Ti", "Ti", "Ti", "Ti", "Ti", "P", "P", "P", "P", "P", "P", "Al", "Al", "Al", "Al", "Al", "Al", "P", "P", "P", "Al", "P", "Al", "P", "Al", "P", "Al", "P", "Al", "P", "Al", "P", "Al", "P", "Al", "P", "Al", "P", "Al", "P", "Al", "P", "Al", "P", "Al", "P", "Al", "P", "Al", "P", "Al", "P", "Al", "P", "Al", "P", "Al", "P", "Al", "P", "Al", "P", "P", "P", "P", "Al", "Al", "Al", "Al", "Al", "P", "Al", "P", "P", "P", "P", "Al", "Al", "Al", "P", "Al", "Al", "P", "P", "P", "Ti", "Ti", "Ti", "Ti", "Pd", "Ti", "Pd", "Pd", "Ti", "P", "Pd", "Pd", "Ti", "Ti", "Ti", "Ti", "Pd", "Ti", "Ti", "Ti", "Ti", "Ti", "Ti", "Ti", "Ti", "Pd", "Pd", "Pd", "Ti", "Ti", "Ti", "Ti", "Ti", "Ti", "Pd", "Pd", "Pd"], "cartesian_positions_angstrom": [[-4.537, 2.746, -15.018], [-11.429, 4.278, -14.156], [-7.288, 2.006, -15.069], [-4.366, 5.554, -15.077], [-8.806, 4.675, -14.739], [-1.691, 1.193, -14.745], [-9.862, 1.665, -14.812], [-6.383, 4.31, -14.126], [-2.236, 3.821, -14.594], [-3.771, 1.37, -13.112], [-7.654, 0.92, -12.929], [-0.053, 1.545, -12.889], [-9.808, 5.429, -11.932], [-9.431, 2.742, -12.273], [-5.592, 2.745, -12.034], [-5.436, 5.531, -11.848], [-2.102, 5.38, -12.024], [-2.153, 2.66, -11.909], [-7.596, 4.215, -11.641], [-0.037, 3.891, -11.586], [-3.834, 4.002, -10.972], [-5.781, 1.507, -9.756], [-9.646, 1.493, -9.889], [-1.874, 1.4, -9.726], [-7.712, 5.585, -9.668], [-11.574, 5.48, -9.676], [-3.845, 5.66, -9.338], [-9.656, 2.715, -7.831], [-5.806, 2.771, -7.748], [-1.882, 2.742, -7.759], [-7.74, 4.124, -7.79], [-11.565, 4.107, -7.76], [-3.84, 4.083, -7.614], [0.022, -0.003, -5.812], [-1.911, 1.374, -5.814], [-7.744, -0.011, -5.82], [-9.662, 1.383, -5.845], [-3.858, 0.03, -5.749], [-5.812, 1.373, -5.822], [-9.673, 2.736, -3.869], [0.0, 4.104, -3.869], [-5.804, 2.736, -3.869], [-7.738, 4.104, -3.869], [-1.935, 2.736, -3.869], [-3.869, 4.104, -3.869], [-7.738, 0.0, -1.935], [-9.673, 1.368, -1.935], [-3.869, 0.0, -1.935], [-5.804, 1.368, -1.935], [0.0, 0.0, -1.935], [-1.935, 1.368, -1.935], [-5.804, 2.736, 0.0], [-7.738, 4.104, 0.0], [-1.935, 2.736, 0.0], [-3.869, 4.104, 0.0], [-9.673, 2.736, 0.0], [-11.608, 4.104, 0.0], [-3.869, 0.0, 1.935], [-5.804, 1.368, 1.935], [0.0, 0.0, 1.935], [-1.935, 1.368, 1.935], [-7.738, 0.0, 1.935], [-9.673, 1.368, 1.935], [-1.935, 2.736, 3.869], [-3.869, 4.104, 3.869], [-9.673, 2.736, 3.869], [-11.608, 4.104, 3.869], [-5.804, 2.736, 3.869], [-7.738, 4.104, 3.869], [-0.006, -0.001, 5.808], [-1.944, 1.364, 5.799], [-7.762, -0.008, 5.818], [-9.686, 1.373, 5.816], [-3.886, 0.005, 5.79], [-5.828, 1.362, 5.793], [-3.904, 4.087, 7.696], [-11.62, 4.101, 7.744], [-7.776, 4.11, 7.772], [-1.95, 2.744, 7.726], [-5.852, 2.729, 7.724], [-9.695, 2.722, 7.772], [-3.91, 5.498, 9.586], [-11.637, 5.457, 9.686], [-1.96, 1.346, 9.638], [-7.81, 5.443, 9.749], [-5.871, 1.356, 9.649], [-9.722, 1.372, 9.732], [-3.882, 4.112, 11.467], [-0.071, 4.056, 11.612], [-1.999, 2.699, 11.562], [-5.853, 2.82, 11.505], [-9.735, 2.655, 11.744], [-7.821, 4.112, 11.74], [-3.77, 5.378, 13.426], [-0.517, 5.112, 13.658], [-9.837, 1.121, 13.652], [-5.588, 1.598, 13.471], [-1.967, 1.612, 13.681], [-7.591, 0.175, 13.75], [-3.398, 2.997, 15.485], [-9.776, 4.598, 15.486], [-6.3, 2.822, 15.468], [-5.118, 5.649, 15.468], [-11.573, 1.598, 15.512], [-8.856, 2.023, 15.638], [-0.749, 3.978, 15.812], [-2.5, 0.341, 15.807], [-7.416, 5.004, 16.039], [-6.726, 1.237, 17.646], [-10.648, 2.886, 17.778], [-4.193, 1.676, 17.798], [-5.334, 4.181, 17.685], [-1.61, 2.227, 17.827], [-0.237, 5.34, 17.9], [-2.764, 4.656, 18.056], [-9.301, 0.586, 17.831], [-8.096, 3.543, 17.844], [-9.959, 4.505, 20.1], [-2.25, 0.739, 20.21], [-6.084, 2.654, 19.924], [-11.255, 1.443, 20.109], [-3.438, 3.208, 20.178], [-7.338, 5.102, 19.93], [-0.896, 3.822, 20.119], [-4.781, 5.636, 19.937], [-8.726, 2.044, 20.012], [-0.249, 5.342, 22.395], [-4.232, 1.576, 22.366], [-8.008, 3.59, 22.115], [-1.625, 2.315, 22.497], [-5.357, 4.109, 22.19], [-9.176, 0.671, 22.414], [-2.789, 4.793, 22.678], [-6.687, 1.084, 21.917], [-10.694, 2.897, 22.232]]}}, {"contact_face": "(101)", "contact_strains_percent": [5.1, -0.2], "area_angstrom2": 84.7, "formula": "Al47P52Pd25Ti51", "electron_barrier_eV": 0.41, "hole_barrier_eV": 1.85, "interface_energy_J_per_m2": 0.37, "rough_electron_barriers_at_the_semiconductors_upper_and_lower_faces_from_the_field_in_its_middle_eV": [0.19, 0.63], "k_mesh": [4, 4, 1], "largest_force_eV_per_angstrom": 0.096, "relaxation_settled": true, "thickest_mixed_layer_angstrom": 2.5, "contact_atoms": 76, "contact_atoms_over_3.6_angstrom_from_the_semiconductors": 44, "structure_from_the_learned_potential": {"lattice_angstrom": [[7.738, 5.472, 0.0], [-7.738, 5.472, 0.0], [0.242, 0.83, 37.841]], "species": ["Ti", "Ti", "Ti", "Ti", "Ti", "Ti", "Ti", "Ti", "Ti", "Ti", "Pd", "Pd", "Pd", "Pd", "Pd", "Ti", "Ti", "Ti", "Ti", "Ti", "P", "P", "P", "P", "Al", "P", "P", "P", "P", "Al", "Al", "Al", "Al", "Al", "Al", "Al", "Al", "P", "P", "P", "P", "Al", "P", "Al", "P", "Al", "P", "Al", "P", "Al", "P", "Al", "P", "Al", "P", "Al", "P", "Al", "P", "Al", "P", "Al", "P", "Al", "P", "Al", "P", "Al", "P", "Al", "P", "Al", "P", "Al", "P", "Al", "P", "Al", "P", "Al", "P", "Al", "P", "Al", "P", "Al", "P", "Al", "P", "Al", "P", "Al", "P", "Al", "P", "Al", "P", "P", "P", "P", "Al", "Al", "P", "Al", "Al", "P", "Al", "P", "Al", "Al", "P", "P", "Al", "Ti", "Ti", "Al", "Al", "P", "P", "P", "Ti", "Ti", "Ti", "Ti", "P", "Pd", "Pd", "Pd", "Pd", "Pd", "Ti", "Ti", "Ti", "Ti", "Ti", "Ti", "Ti", "Ti", "Ti", "Ti", "Pd", "Pd", "Pd", "Pd", "Pd", "Ti", "Ti", "Ti", "Ti", "Ti", "Ti", "Ti", "Ti", "Ti", "Ti", "Pd", "Pd", "Pd", "Pd", "Pd", "Ti", "Ti", "Ti", "Ti", "Ti", "Ti", "Ti", "Ti", "Ti", "Ti", "Pd", "Pd", "Pd", "Pd", "Pd"], "cartesian_positions_angstrom": [[-2.69, 6.848, -14.994], [3.539, 6.598, -14.913], [-1.15, 1.377, -14.968], [0.35, 6.593, -14.92], [-5.782, 6.919, -14.964], [0.282, 3.518, -14.083], [3.621, 3.514, -14.085], [-2.904, 3.437, -14.034], [-0.936, 8.908, -14.053], [1.945, 8.742, -14.06], [1.953, 5.489, -13.147], [5.252, 5.603, -13.133], [-1.36, 5.61, -13.142], [0.432, 0.491, -13.026], [-4.264, 5.955, -13.031], [1.95, 2.604, -11.961], [-2.489, 8.041, -11.938], [-1.353, 2.583, -11.927], [0.472, 7.356, -11.85], [3.428, 7.361, -11.842], [0.239, 4.399, -11.63], [3.663, 4.387, -11.624], [-3.337, 4.144, -11.585], [-0.502, 9.611, -11.599], [-5.787, 4.301, -11.613], [-5.797, 6.739, -9.797], [5.678, 6.94, -9.756], [-1.794, 6.942, -9.754], [1.945, 6.987, -9.704], [-0.152, 10.998, -9.674], [-3.702, 5.531, -9.666], [3.807, 5.487, -9.535], [0.078, 5.491, -9.538], [1.938, 2.622, -7.786], [-1.958, 2.742, -7.751], [-1.899, 8.215, -7.75], [1.942, 8.305, -7.735], [-0.018, 9.629, -7.741], [-3.836, 4.158, -7.736], [0.029, 4.043, -7.71], [3.85, 4.04, -7.708], [-3.853, 5.486, -5.781], [1.94, 6.866, -5.836], [-0.012, 0.012, -5.784], [-1.914, 6.842, -5.818], [0.021, 5.472, -5.792], [-1.948, 1.372, -5.818], [3.857, 5.47, -5.792], [1.936, 1.354, -5.798], [-1.935, 8.208, -3.869], [-3.869, 4.104, -3.869], [1.935, 2.736, -3.869], [0.0, 9.576, -3.869], [1.935, 8.208, -3.869], [0.0, 4.104, -3.869], [-1.935, 2.736, -3.869], [3.869, 4.104, -3.869], [-7.738, 5.472, -1.935], [-1.935, 6.84, -1.935], [3.869, 5.472, -1.935], [1.935, 1.368, -1.935], [-3.869, 5.472, -1.935], [1.935, 6.84, -1.935], [0.0, 5.472, -1.935], [-1.935, 1.368, -1.935], [1.935, 2.736, 0.0], [0.0, 9.576, 0.0], [-1.935, 2.736, 0.0], [3.869, 4.104, 0.0], [-1.935, 8.208, 0.0], [-3.869, 4.104, 0.0], [1.935, 8.208, 0.0], [0.0, 4.104, 0.0], [3.869, 5.472, 1.935], [1.935, 1.368, 1.935], [0.0, 5.472, 1.935], [-1.935, 1.368, 1.935], [-7.738, 5.472, 1.935], [-1.935, 6.84, 1.935], [-3.869, 5.472, 1.935], [1.935, 6.84, 1.935], [-1.935, 2.736, 3.869], [3.869, 4.104, 3.869], [1.935, 8.208, 3.869], [0.0, 4.104, 3.869], [1.935, 2.736, 3.869], [0.0, 9.576, 3.869], [-1.935, 8.208, 3.869], [-3.869, 4.104, 3.869], [0.001, 5.477, 5.783], [-1.942, 1.356, 5.784], [-3.867, 5.471, 5.816], [1.942, 6.827, 5.784], [3.867, 5.46, 5.79], [-5.822, 6.82, 5.831], [-0.015, -0.016, 5.806], [-1.931, 6.834, 5.823], [3.843, 4.007, 7.688], [-0.011, 4.176, 7.763], [-0.006, 9.574, 7.778], [1.93, 8.255, 7.639], [-1.902, 2.781, 7.644], [-3.854, 4.107, 7.827], [1.863, 2.731, 7.751], [-1.927, 8.173, 7.772], [5.782, 6.741, 9.448], [3.824, 5.403, 9.55], [1.96, 6.893, 9.551], [-0.023, 5.592, 9.682], [0.007, 10.954, 9.704], [-2.05, 6.88, 9.759], [-5.874, 6.963, 9.77], [-4.053, 5.331, 9.927], [3.972, 8.188, 10.163], [-3.928, 7.796, 11.047], [2.219, 9.439, 11.766], [0.288, 4.044, 11.729], [3.868, 4.618, 11.782], [-0.202, 10.05, 11.843], [-2.297, 3.771, 11.892], [5.582, 6.428, 11.992], [1.994, 6.289, 12.019], [-1.509, 6.238, 12.204], [1.264, 1.094, 12.352], [-4.043, 6.197, 12.801], [0.386, 8.077, 13.167], [3.679, 8.072, 13.24], [2.175, 3.414, 13.289], [-2.493, 8.645, 13.379], [-0.704, 2.648, 13.454], [-2.531, 4.842, 14.246], [6.961, 5.14, 14.226], [0.485, 5.185, 14.264], [3.78, 5.287, 14.226], [-5.481, 4.928, 14.36], [-4.013, 7.286, 15.138], [2.067, 7.253, 15.142], [-1.074, 7.238, 15.192], [5.345, 7.212, 15.209], [0.832, 1.742, 15.252], [0.563, 9.291, 16.19], [-4.016, 3.625, 16.213], [-2.452, 9.518, 16.09], [-0.868, 3.78, 16.189], [2.208, 4.068, 16.07], [0.56, 5.934, 17.116], [3.726, 5.992, 17.115], [-2.52, 5.827, 17.112], [6.894, 5.942, 17.137], [-5.486, 5.836, 17.152], [0.715, 2.619, 18.031], [-3.995, 8.113, 17.948], [-2.441, 2.584, 18.108], [-0.972, 8.067, 18.056], [2.123, 8.049, 18.131], [0.662, 10.169, 19.066], [-4.048, 4.592, 19.087], [5.33, 4.735, 19.001], [-0.963, 4.651, 19.037], [2.196, 4.72, 18.991], [0.597, 6.689, 20.023], [3.737, 6.723, 20.028], [-2.491, 6.754, 19.959], [-0.876, 1.316, 19.998], [-5.52, 6.798, 19.958], [0.62, 3.482, 20.899], [3.782, 3.486, 20.866], [-2.542, 3.424, 20.98], [-0.831, 8.899, 20.935], [2.165, 8.853, 21.049], [-7.027, 5.677, 21.9], [-4.068, 5.658, 21.902], [5.451, 5.47, 21.906], [-1.083, 5.462, 21.912], [2.2, 5.424, 21.916]]}, "structure_relaxed_in_r2scan": {"lattice_angstrom": [[7.738, 5.472, 0.0], [-7.738, 5.472, 0.0], [0.248, 0.902, 37.845]], "species": ["Ti", "Ti", "Ti", "Ti", "Ti", "Ti", "Ti", "Ti", "Ti", "Ti", "Pd", "Pd", "Pd", "Pd", "Pd", "Ti", "Ti", "Ti", "Ti", "Ti", "P", "P", "P", "P", "Al", "P", "P", "P", "P", "Al", "Al", "Al", "Al", "Al", "Al", "Al", "Al", "P", "P", "P", "P", "Al", "P", "Al", "P", "Al", "P", "Al", "P", "Al", "P", "Al", "P", "Al", "P", "Al", "P", "Al", "P", "Al", "P", "Al", "P", "Al", "P", "Al", "P", "Al", "P", "Al", "P", "Al", "P", "Al", "P", "Al", "P", "Al", "P", "Al", "P", "Al", "P", "Al", "P", "Al", "P", "Al", "P", "Al", "P", "Al", "P", "Al", "P", "Al", "P", "P", "P", "P", "Al", "Al", "P", "Al", "Al", "P", "Al", "P", "Al", "Al", "P", "P", "Al", "Ti", "Ti", "Al", "Al", "P", "P", "P", "Ti", "Ti", "Ti", "Ti", "P", "Pd", "Pd", "Pd", "Pd", "Pd", "Ti", "Ti", "Ti", "Ti", "Ti", "Ti", "Ti", "Ti", "Ti", "Ti", "Pd", "Pd", "Pd", "Pd", "Pd", "Ti", "Ti", "Ti", "Ti", "Ti", "Ti", "Ti", "Ti", "Ti", "Ti", "Pd", "Pd", "Pd", "Pd", "Pd", "Ti", "Ti", "Ti", "Ti", "Ti", "Ti", "Ti", "Ti", "Ti", "Ti", "Pd", "Pd", "Pd", "Pd", "Pd"], "cartesian_positions_angstrom": [[-2.717, 6.791, -14.988], [3.547, 6.529, -14.912], [-1.132, 1.315, -14.961], [0.331, 6.53, -14.927], [-5.785, 6.857, -14.927], [0.273, 3.472, -14.075], [3.613, 3.476, -14.085], [-2.894, 3.351, -14.035], [-0.958, 8.82, -14.052], [1.935, 8.614, -14.075], [1.939, 5.485, -13.178], [5.316, 5.596, -13.118], [-1.42, 5.602, -13.137], [0.42, 0.544, -12.94], [-4.257, 6.016, -12.942], [1.948, 2.639, -11.904], [-2.568, 8.016, -11.914], [-1.284, 2.543, -11.898], [0.43, 7.28, -11.836], [3.459, 7.28, -11.832], [0.23, 4.458, -11.65], [3.657, 4.458, -11.652], [-3.307, 4.131, -11.606], [-0.525, 9.603, -11.628], [-5.782, 4.248, -11.705], [-5.798, 6.755, -9.75], [5.68, 6.92, -9.74], [-1.798, 6.93, -9.744], [1.942, 6.975, -9.692], [-0.14, 10.992, -9.713], [-3.713, 5.527, -9.705], [3.8, 5.476, -9.545], [0.079, 5.48, -9.546], [1.939, 2.651, -7.776], [-1.961, 2.753, -7.765], [-1.898, 8.226, -7.765], [1.94, 8.305, -7.75], [-0.014, 9.636, -7.755], [-3.844, 4.165, -7.753], [0.023, 4.054, -7.702], [3.855, 4.053, -7.7], [-3.854, 5.488, -5.799], [1.937, 6.873, -5.833], [-0.01, 0.016, -5.8], [-1.918, 6.852, -5.817], [0.015, 5.479, -5.801], [-1.945, 1.38, -5.817], [3.86, 5.48, -5.801], [1.937, 1.36, -5.791], [-1.935, 8.208, -3.869], [-3.869, 4.104, -3.869], [1.935, 2.736, -3.869], [0.0, 9.576, -3.869], [1.935, 8.208, -3.869], [0.0, 4.104, -3.869], [-1.935, 2.736, -3.869], [3.869, 4.104, -3.869], [-7.738, 5.472, -1.935], [-1.935, 6.84, -1.935], [3.869, 5.472, -1.935], [1.935, 1.368, -1.935], [-3.869, 5.472, -1.935], [1.935, 6.84, -1.935], [0.0, 5.472, -1.935], [-1.935, 1.368, -1.935], [1.935, 2.736, 0.0], [0.0, 9.576, 0.0], [-1.935, 2.736, 0.0], [3.869, 4.104, 0.0], [-1.935, 8.208, 0.0], [-3.869, 4.104, 0.0], [1.935, 8.208, 0.0], [0.0, 4.104, 0.0], [3.869, 5.472, 1.935], [1.935, 1.368, 1.935], [0.0, 5.472, 1.935], [-1.935, 1.368, 1.935], [-7.738, 5.472, 1.935], [-1.935, 6.84, 1.935], [-3.869, 5.472, 1.935], [1.935, 6.84, 1.935], [-1.935, 2.736, 3.869], [3.869, 4.104, 3.869], [1.935, 8.208, 3.869], [0.0, 4.104, 3.869], [1.935, 2.736, 3.869], [0.0, 9.576, 3.869], [-1.935, 8.208, 3.869], [-3.869, 4.104, 3.869], [-0.004, 5.477, 5.8], [-1.937, 1.364, 5.786], [-3.868, 5.477, 5.818], [1.939, 6.832, 5.784], [3.867, 5.467, 5.806], [-5.819, 6.834, 5.824], [-0.008, -0.011, 5.816], [-1.935, 6.84, 5.808], [3.838, 4.037, 7.716], [-0.016, 4.176, 7.78], [-0.003, 9.557, 7.768], [1.942, 8.239, 7.667], [-1.906, 2.771, 7.678], [-3.854, 4.1, 7.785], [1.865, 2.739, 7.757], [-1.938, 8.183, 7.756], [5.789, 6.738, 9.461], [3.818, 5.412, 9.611], [1.931, 6.898, 9.578], [-0.042, 5.611, 9.693], [-0.024, 10.919, 9.702], [-2.09, 6.882, 9.713], [-5.887, 6.898, 9.726], [-4.046, 5.294, 9.87], [3.967, 8.127, 10.308], [-3.965, 7.759, 11.027], [2.215, 9.411, 11.823], [0.251, 4.021, 11.72], [3.915, 4.53, 11.81], [-0.18, 10.034, 11.856], [-2.238, 3.787, 11.878], [5.521, 6.432, 12.013], [2.124, 6.278, 12.018], [-1.558, 6.238, 12.144], [1.29, 1.125, 12.361], [-4.01, 6.208, 12.838], [0.353, 8.032, 13.12], [3.747, 8.098, 13.307], [2.124, 3.447, 13.272], [-2.457, 8.617, 13.396], [-0.709, 2.575, 13.441], [-2.506, 4.841, 14.232], [6.961, 5.12, 14.226], [0.496, 5.214, 14.235], [3.796, 5.258, 14.238], [-5.46, 4.937, 14.397], [-4.005, 7.289, 15.169], [2.084, 7.255, 15.13], [-1.048, 7.233, 15.189], [5.371, 7.19, 15.244], [0.824, 1.711, 15.265], [0.585, 9.297, 16.186], [-3.981, 3.631, 16.214], [-2.443, 9.495, 16.092], [-0.855, 3.799, 16.163], [2.202, 4.04, 16.058], [0.589, 5.94, 17.112], [3.727, 5.974, 17.129], [-2.493, 5.841, 17.108], [6.893, 5.917, 17.164], [-5.482, 5.838, 17.172], [0.702, 2.601, 18.045], [-3.996, 8.088, 17.979], [-2.429, 2.574, 18.119], [-0.948, 8.057, 18.056], [2.16, 8.057, 18.125], [0.682, 10.153, 19.089], [-4.02, 4.634, 19.088], [5.331, 4.701, 19.004], [-0.952, 4.662, 19.034], [2.18, 4.703, 18.998], [0.607, 6.713, 20.015], [3.743, 6.713, 20.032], [-2.471, 6.79, 19.984], [-0.873, 1.322, 20.021], [-5.523, 6.812, 19.992], [0.624, 3.493, 20.909], [3.768, 3.509, 20.881], [-2.522, 3.42, 20.984], [-0.837, 8.91, 20.951], [2.186, 8.817, 21.051], [-7.008, 5.69, 21.94], [-4.07, 5.67, 21.937], [5.47, 5.477, 21.931], [-1.086, 5.464, 21.929], [2.181, 5.449, 21.93]]}}, {"contact_face": "(001)", "contact_strains_percent": [1.9, -4.0], "area_angstrom2": 84.7, "formula": "Al56P61Pd28Ti54", "electron_barrier_eV": 0.51, "hole_barrier_eV": 1.75, "interface_energy_J_per_m2": 0.33, "rough_electron_barriers_at_the_semiconductors_upper_and_lower_faces_from_the_field_in_its_middle_eV": [0.27, 0.75], "k_mesh": [4, 2, 1], "largest_force_eV_per_angstrom": 0.091, "relaxation_settled": true, "thickest_mixed_layer_angstrom": 2.4, "contact_atoms": 82, "contact_atoms_over_3.6_angstrom_from_the_semiconductors": 49, "structure_from_the_learned_potential": {"lattice_angstrom": [[3.869, 5.472, 0.0], [-11.608, 5.472, 0.0], [5.225, -1.075, 43.171]], "species": ["Pd", "Pd", "Pd", "Pd", "Pd", "Pd", "Pd", "Pd", "Pd", "Ti", "Ti", "Ti", "Ti", "Ti", "Ti", "Ti", "P", "P", "Ti", "Pd", "P", "Ti", "P", "Al", "Al", "P", "Al", "Al", "Al", "Al", "P", "Al", "Al", "P", "P", "P", "P", "P", "P", "Al", "P", "Al", "Al", "Al", "Al", "Al", "Al", "Al", "P", "P", "P", "P", "Al", "P", "Al", "P", "Al", "P", "Al", "P", "Al", "P", "Al", "P", "Al", "P", "Al", "P", "Al", "P", "Al", "P", "Al", "P", "Al", "P", "Al", "P", "Al", "P", "Al", "P", "Al", "P", "Al", "P", "Al", "P", "Al", "P", "Al", "P", "Al", "P", "Al", "P", "Al", "P", "Al", "P", "Al", "P", "Al", "P", "Al", "P", "Al", "P", "P", "P", "P", "P", "Al", "Al", "Al", "Al", "Al", "Al", "Al", "P", "P", "P", "Al", "P", "Al", "Al", "P", "Al", "P", "P", "Al", "P", "Ti", "P", "P", "P", "Ti", "Ti", "Ti", "Ti", "Ti", "Ti", "Ti", "Ti", "P", "Pd", "Pd", "Pd", "Pd", "Pd", "Pd", "Pd", "Pd", "Pd", "Ti", "Ti", "Ti", "Ti", "Ti", "Ti", "Ti", "Ti", "Ti", "Ti", "Ti", "Ti", "Ti", "Ti", "Ti", "Ti", "Ti", "Ti", "Pd", "Pd", "Pd", "Pd", "Pd", "Pd", "Pd", "Pd", "Pd", "Ti", "Ti", "Ti", "Ti", "Ti", "Ti", "Ti", "Ti", "Ti", "Ti", "Ti", "Ti", "Ti", "Ti", "Ti", "Ti", "Ti", "Ti"], "cartesian_positions_angstrom": [[-10.31, 5.905, -17.491], [-1.844, 1.195, -17.446], [-0.844, 7.139, -17.418], [-4.27, 4.7, -17.38], [-6.82, 8.182, -17.288], [1.657, 3.556, -17.328], [-1.304, 4.131, -17.369], [-3.839, 7.684, -17.187], [-7.307, 5.224, -17.203], [-5.814, 3.385, -15.636], [-2.482, 5.747, -15.636], [-5.58, 6.331, -15.548], [-0.292, 2.226, -15.544], [-5.205, 9.432, -15.477], [-3.06, 2.948, -15.391], [0.579, 5.766, -15.313], [-10.478, 5.83, -15.179], [1.556, 3.6, -14.894], [-8.504, 7.198, -14.832], [-3.675, 7.564, -14.07], [-1.178, 7.18, -13.93], [-8.209, 10.152, -13.92], [-6.358, 7.992, -13.819], [-7.101, 4.845, -13.824], [-1.25, 4.349, -13.728], [-1.752, 1.494, -13.698], [-4.16, 4.926, -13.686], [-9.489, 5.476, -12.873], [-9.57, 8.153, -12.031], [-1.877, 8.065, -11.737], [-0.043, 3.958, -11.676], [-1.963, 2.554, -11.533], [-5.814, 8.259, -11.527], [-7.602, 9.86, -11.55], [-7.695, 4.15, -11.527], [-3.874, 4.013, -11.514], [-9.596, 6.997, -9.794], [-1.951, 6.778, -9.743], [-5.772, 6.84, -9.658], [-0.048, 5.357, -9.731], [-2.003, 1.277, -9.593], [-3.877, 5.428, -9.644], [-7.732, 5.543, -9.602], [-7.682, 11.109, -9.579], [-1.934, 8.179, -7.78], [-9.635, 8.265, -7.77], [-5.782, 8.233, -7.722], [-1.969, 2.711, -7.703], [-0.026, 4.064, -7.754], [-7.69, 9.626, -7.736], [-7.718, 4.111, -7.727], [-3.886, 4.087, -7.71], [-7.732, 5.481, -5.788], [-5.799, 6.844, -5.808], [-3.873, 5.473, -5.789], [-1.937, 6.835, -5.826], [0.021, 0.021, -5.782], [-9.653, 6.866, -5.837], [-0.011, 5.455, -5.813], [-1.941, 1.344, -5.787], [-5.804, 8.208, -3.869], [-7.738, 4.104, -3.869], [-5.804, 2.736, -3.869], [-3.869, 4.104, -3.869], [1.935, 2.736, -3.869], [-7.738, 9.576, -3.869], [-1.935, 2.736, -3.869], [0.0, 4.104, -3.869], [-7.738, 5.472, -1.935], [-5.804, 6.84, -1.935], [-3.869, 5.472, -1.935], [-1.935, 6.84, -1.935], [0.0, 0.0, -1.935], [-9.673, 6.84, -1.935], [0.0, 5.472, -1.935], [-1.935, 1.368, -1.935], [-5.804, 8.208, 0.0], [-7.738, 4.104, 0.0], [-5.804, 2.736, 0.0], [-3.869, 4.104, 0.0], [1.935, 2.736, 0.0], [-7.738, 9.576, 0.0], [-1.935, 2.736, 0.0], [0.0, 4.104, 0.0], [-7.738, 5.472, 1.935], [-5.804, 6.84, 1.935], [-3.869, 5.472, 1.935], [-1.935, 6.84, 1.935], [0.0, 0.0, 1.935], [-9.673, 6.84, 1.935], [0.0, 5.472, 1.935], [-1.935, 1.368, 1.935], [-5.804, 8.208, 3.869], [-7.738, 4.104, 3.869], [-5.804, 2.736, 3.869], [-3.869, 4.104, 3.869], [1.935, 2.736, 3.869], [-7.738, 9.576, 3.869], [-1.935, 2.736, 3.869], [0.0, 4.104, 3.869], [-7.744, 5.484, 5.784], [-5.8, 6.838, 5.821], [-3.865, 5.473, 5.783], [-1.93, 6.831, 5.8], [-0.007, -0.008, 5.79], [-9.687, 6.838, 5.822], [-0.008, 5.449, 5.815], [-1.944, 1.344, 5.794], [-7.768, 9.558, 7.725], [-7.727, 4.088, 7.729], [-3.84, 4.092, 7.72], [-0.04, 4.091, 7.795], [-5.828, 8.231, 7.73], [-1.905, 8.207, 7.705], [-9.708, 8.206, 7.753], [-1.939, 2.679, 7.724], [-7.781, 5.513, 9.582], [-3.861, 5.528, 9.58], [-7.733, 10.833, 9.704], [-9.74, 6.82, 9.69], [-1.952, 1.286, 9.661], [-5.809, 6.896, 9.703], [-0.032, 5.425, 9.764], [-1.913, 6.912, 9.694], [-5.699, 3.149, 11.375], [-2.009, 2.834, 11.426], [-7.742, 9.363, 11.553], [-4.559, 7.67, 11.678], [-3.761, 4.45, 11.682], [-7.735, 4.472, 11.726], [-9.752, 7.929, 11.814], [-0.019, 4.087, 11.807], [-7.098, 7.043, 12.083], [1.498, 6.738, 13.257], [-2.092, 7.272, 13.364], [-10.774, 5.955, 13.439], [-6.007, 9.159, 13.557], [2.678, 4.591, 13.613], [-4.122, 6.023, 13.742], [-3.914, 3.054, 13.763], [-0.368, 2.514, 13.801], [-0.467, 5.488, 13.88], [-6.792, 4.121, 13.998], [-8.897, 7.146, 14.274], [-6.438, 6.655, 14.431], [-2.063, 4.206, 15.577], [0.973, 3.702, 15.702], [-4.655, 7.983, 15.75], [1.419, 6.674, 15.69], [-1.727, 7.263, 15.765], [-11.086, 6.135, 15.86], [-7.748, 8.793, 15.892], [-8.239, 5.266, 15.888], [-4.948, 4.612, 15.887], [-5.968, 9.704, 17.487], [-6.413, 6.655, 17.231], [-6.83, 3.585, 17.399], [2.613, 4.91, 17.42], [-9.387, 7.33, 17.406], [-0.378, 5.449, 17.295], [-0.775, 2.46, 17.32], [-3.373, 6.028, 17.321], [-3.758, 2.948, 17.33], [-11.119, 6.11, 19.138], [-7.667, 8.477, 19.148], [-8.063, 5.476, 19.126], [1.333, 6.688, 19.122], [0.893, 3.66, 19.14], [-1.666, 7.24, 19.09], [-2.092, 4.238, 19.119], [-4.681, 7.823, 19.121], [-5.087, 4.835, 19.074], [-0.825, 2.437, 20.806], [2.624, 4.873, 20.771], [-9.387, 7.292, 20.804], [-3.844, 3.026, 20.773], [-0.413, 5.468, 20.809], [-6.792, 3.616, 20.745], [-3.394, 6.038, 20.801], [-5.918, 9.713, 20.755], [-6.334, 6.626, 20.866], [-11.122, 6.066, 22.421], [-7.647, 8.504, 22.412], [-8.085, 5.433, 22.451], [1.319, 6.675, 22.435], [0.9, 3.647, 22.444], [-1.674, 7.275, 22.481], [-2.124, 4.23, 22.478], [-4.627, 7.884, 22.481], [-5.09, 4.811, 22.527], [-0.822, 2.404, 24.212], [2.642, 4.857, 24.168], [-9.388, 7.312, 24.152], [-3.799, 2.958, 24.288], [-0.375, 5.434, 24.253], [-6.834, 3.623, 24.292], [-3.364, 6.055, 24.29], [-5.967, 9.708, 24.196], [-6.376, 6.698, 24.232]]}, "structure_relaxed_in_r2scan": {"lattice_angstrom": [[3.869, 5.472, 0.0], [-11.608, 5.472, 0.0], [5.042, -1.103, 43.2]], "species": ["Pd", "Pd", "Pd", "Pd", "Pd", "Pd", "Pd", "Pd", "Pd", "Ti", "Ti", "Ti", "Ti", "Ti", "Ti", "Ti", "P", "P", "Ti", "Pd", "P", "Ti", "P", "Al", "Al", "P", "Al", "Al", "Al", "Al", "P", "Al", "Al", "P", "P", "P", "P", "P", "P", "Al", "P", "Al", "Al", "Al", "Al", "Al", "Al", "Al", "P", "P", "P", "P", "Al", "P", "Al", "P", "Al", "P", "Al", "P", "Al", "P", "Al", "P", "Al", "P", "Al", "P", "Al", "P", "Al", "P", "Al", "P", "Al", "P", "Al", "P", "Al", "P", "Al", "P", "Al", "P", "Al", "P", "Al", "P", "Al", "P", "Al", "P", "Al", "P", "Al", "P", "Al", "P", "Al", "P", "Al", "P", "Al", "P", "Al", "P", "Al", "P", "P", "P", "P", "P", "Al", "Al", "Al", "Al", "Al", "Al", "Al", "P", "P", "P", "Al", "P", "Al", "Al", "P", "Al", "P", "P", "Al", "P", "Ti", "P", "P", "P", "Ti", "Ti", "Ti", "Ti", "Ti", "Ti", "Ti", "Ti", "P", "Pd", "Pd", "Pd", "Pd", "Pd", "Pd", "Pd", "Pd", "Pd", "Ti", "Ti", "Ti", "Ti", "Ti", "Ti", "Ti", "Ti", "Ti", "Ti", "Ti", "Ti", "Ti", "Ti", "Ti", "Ti", "Ti", "Ti", "Pd", "Pd", "Pd", "Pd", "Pd", "Pd", "Pd", "Pd", "Pd", "Ti", "Ti", "Ti", "Ti", "Ti", "Ti", "Ti", "Ti", "Ti", "Ti", "Ti", "Ti", "Ti", "Ti", "Ti", "Ti", "Ti", "Ti"], "cartesian_positions_angstrom": [[-10.156, 5.984, -17.607], [-1.634, 1.309, -17.407], [-0.665, 7.224, -17.413], [-4.132, 4.734, -17.348], [-6.664, 8.277, -17.444], [1.891, 3.577, -17.476], [-1.107, 4.238, -17.218], [-3.714, 7.803, -17.401], [-7.193, 5.3, -17.144], [-5.815, 3.449, -15.676], [-2.445, 5.983, -15.638], [-5.321, 6.486, -15.601], [-0.055, 2.374, -15.404], [-5.128, 9.444, -15.477], [-2.938, 3.01, -15.399], [0.728, 5.769, -15.362], [-10.384, 5.872, -15.344], [1.934, 3.729, -15.126], [-8.278, 7.225, -15.288], [-3.536, 7.788, -13.72], [-1.064, 7.223, -13.998], [-7.989, 10.266, -13.836], [-6.383, 7.958, -13.894], [-6.998, 5.057, -13.894], [-1.15, 4.464, -13.78], [-1.657, 1.508, -13.7], [-4.074, 5.048, -13.681], [-9.391, 5.814, -13.07], [-9.742, 8.07, -11.678], [-1.906, 8.05, -11.766], [-0.122, 3.979, -11.664], [-2.031, 2.594, -11.568], [-5.943, 8.349, -11.611], [-7.917, 9.624, -11.471], [-7.78, 4.177, -11.675], [-3.944, 4.03, -11.54], [-9.742, 6.815, -9.63], [-2.004, 6.796, -9.745], [-5.85, 6.863, -9.74], [-0.11, 5.373, -9.732], [-2.069, 1.291, -9.622], [-3.945, 5.458, -9.683], [-7.776, 5.48, -9.658], [-7.833, 10.963, -9.577], [-1.971, 8.18, -7.792], [-9.724, 8.195, -7.72], [-5.843, 8.203, -7.767], [-2.019, 2.717, -7.734], [-0.071, 4.064, -7.751], [-7.785, 9.553, -7.693], [-7.766, 4.09, -7.748], [-3.931, 4.108, -7.736], [-7.758, 5.464, -5.812], [-5.828, 6.844, -5.815], [-3.901, 5.471, -5.806], [-1.964, 6.84, -5.822], [-0.029, 0.0, -5.792], [-9.697, 6.828, -5.788], [-0.04, 5.455, -5.823], [-1.974, 1.355, -5.797], [-5.804, 8.208, -3.869], [-7.738, 4.104, -3.869], [-5.804, 2.736, -3.869], [-3.869, 4.104, -3.869], [1.935, 2.736, -3.869], [-7.738, 9.576, -3.869], [-1.935, 2.736, -3.869], [0.0, 4.104, -3.869], [-7.738, 5.472, -1.935], [-5.804, 6.84, -1.935], [-3.869, 5.472, -1.935], [-1.935, 6.84, -1.935], [0.0, 0.0, -1.935], [-9.673, 6.84, -1.935], [0.0, 5.472, -1.935], [-1.935, 1.368, -1.935], [-5.804, 8.208, 0.0], [-7.738, 4.104, 0.0], [-5.804, 2.736, 0.0], [-3.869, 4.104, 0.0], [1.935, 2.736, 0.0], [-7.738, 9.576, 0.0], [-1.935, 2.736, 0.0], [0.0, 4.104, 0.0], [-7.738, 5.472, 1.935], [-5.804, 6.84, 1.935], [-3.869, 5.472, 1.935], [-1.935, 6.84, 1.935], [0.0, 0.0, 1.935], [-9.673, 6.84, 1.935], [0.0, 5.472, 1.935], [-1.935, 1.368, 1.935], [-5.804, 8.208, 3.869], [-7.738, 4.104, 3.869], [-5.804, 2.736, 3.869], [-3.869, 4.104, 3.869], [1.935, 2.736, 3.869], [-7.738, 9.576, 3.869], [-1.935, 2.736, 3.869], [0.0, 4.104, 3.869], [-7.739, 5.48, 5.79], [-5.793, 6.831, 5.802], [-3.85, 5.467, 5.796], [-1.914, 6.83, 5.797], [-0.001, -0.014, 5.809], [-9.677, 6.838, 5.823], [0.011, 5.443, 5.829], [-1.929, 1.352, 5.805], [-7.758, 9.565, 7.749], [-7.719, 4.058, 7.699], [-3.81, 4.078, 7.719], [-0.001, 4.084, 7.797], [-5.829, 8.216, 7.717], [-1.879, 8.195, 7.72], [-9.68, 8.18, 7.785], [-1.903, 2.668, 7.766], [-7.76, 5.45, 9.563], [-3.818, 5.501, 9.592], [-7.704, 10.804, 9.775], [-9.696, 6.789, 9.725], [-1.9, 1.302, 9.724], [-5.79, 6.831, 9.633], [0.021, 5.428, 9.762], [-1.87, 6.887, 9.686], [-5.707, 3.029, 11.451], [-1.982, 2.842, 11.517], [-7.702, 9.26, 11.581], [-4.657, 7.63, 11.627], [-3.781, 4.404, 11.664], [-7.737, 4.36, 11.7], [-9.716, 7.915, 11.838], [0.052, 4.117, 11.786], [-7.136, 6.875, 11.996], [1.499, 6.824, 13.447], [-2.098, 7.302, 13.509], [-10.777, 5.913, 13.564], [-6.033, 9.126, 13.556], [2.586, 4.656, 13.564], [-4.144, 6.055, 13.689], [-3.915, 3.152, 13.776], [-0.248, 2.544, 13.772], [-0.488, 5.494, 13.826], [-6.78, 4.203, 13.986], [-8.867, 7.181, 14.28], [-6.439, 6.697, 14.367], [-2.033, 4.274, 15.636], [0.894, 3.825, 15.717], [-4.713, 7.942, 15.784], [1.364, 6.769, 15.824], [-1.716, 7.341, 15.849], [-11.116, 6.148, 15.925], [-7.808, 8.856, 15.868], [-8.321, 5.231, 15.869], [-4.916, 4.738, 15.88], [-6.008, 9.72, 17.49], [-6.479, 6.695, 17.23], [-6.852, 3.65, 17.386], [2.584, 4.946, 17.45], [-9.424, 7.383, 17.391], [-0.401, 5.512, 17.366], [-0.782, 2.537, 17.357], [-3.376, 6.084, 17.387], [-3.776, 3.065, 17.381], [-11.143, 6.153, 19.124], [-7.701, 8.515, 19.146], [-8.108, 5.513, 19.116], [1.337, 6.755, 19.12], [0.892, 3.706, 19.164], [-1.678, 7.324, 19.113], [-2.096, 4.294, 19.161], [-4.716, 7.878, 19.119], [-5.134, 4.901, 19.089], [-0.804, 2.448, 20.832], [2.641, 4.91, 20.798], [-9.408, 7.31, 20.799], [-3.85, 3.079, 20.778], [-0.384, 5.524, 20.799], [-6.853, 3.672, 20.78], [-3.42, 6.12, 20.789], [-5.966, 9.765, 20.747], [-6.406, 6.706, 20.847], [-11.127, 6.111, 22.479], [-7.684, 8.562, 22.425], [-8.137, 5.492, 22.469], [1.331, 6.704, 22.465], [0.912, 3.685, 22.453], [-1.673, 7.325, 22.453], [-2.104, 4.272, 22.41], [-4.688, 7.95, 22.477], [-5.12, 4.882, 22.474], [-0.817, 2.468, 24.194], [2.626, 4.89, 24.208], [-9.38, 7.363, 24.215], [-3.795, 3.054, 24.214], [-0.42, 5.464, 24.221], [-6.844, 3.67, 24.222], [-3.376, 6.095, 24.179], [-5.994, 9.761, 24.251], [-6.412, 6.743, 24.209]]}}], "notes_on_the_results": {"notes": ["in cells 1, 2, 3 and 4 the two interfaces together are rich in the semiconductor's anions, as the search could choose among a face's endings and add atoms; a real contact with fewer to draw on could have another barrier", "in 3 of its 4 cells the two crystals have mixed, so the interface isn't abrupt: the barrier there is that of the mixed layer found, and not of the contact's own crystal and face, and the interface energy includes the heat of that reaction, as far as this thin cell and short search let it go", "the search could add or remove atoms at the chemical potentials given, as if from a reservoir, and the interface energy includes what that gained; had the two crystals been their only source, with pure elements left over, the same cells would give 0.87 J/m², or less if those elements reacted in turn"]}, "run_times": ["structure search with the learned potential PET-MAD, 7 runs (135 to 229 atoms): 551 to 1,481 s each on 16 vCPUs (AMD EPYC, Intel Xeon).", "r²SCAN relaxation in our DFT code, 4 runs (135 to 199 atoms): 181 to 465 s each on 16 vCPUs (AMD EPYC, Intel Xeon).", "r²SCAN single point in our DFT code (185 atoms): 1,084 s on 60 vCPUs (Intel Xeon).", "r²SCAN single point in our DFT code, 3 runs (135 to 199 atoms): 109 to 232 s each on 16 vCPUs (AMD EPYC, Intel Xeon)."]}